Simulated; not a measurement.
{"formula": "TiPd3", "space_group": "P6_3/mmc", "property": "relaxed structure and ground state", "method": {"name": "revPBE+D3", "program": "dft", "in_general": "The crystal is relaxed with density functional theory in a plane-wave PAW code, using revPBE+D3, with spin. That is revPBE, a GGA functional, with the D3(BJ) correction for dispersion forces. DFT starts from a learned potential's guess (PET-MAD or PET-OMat) where that lies near the starting structure, and from the starting structure too where the guess goes far. A few collinear magnetic orders are tried wherever a moment survives, and the relaxation keeps the starting symmetry unless such an order lowers it. All this is at 0 K, for perfectly ordered crystals, without zero-point energy, spin–orbit coupling or a Hubbard U."}, "structure": {"cell": {"a": 5.441, "c": 8.884}, "sites": [["Ti", "2a", 0, 0, 0], ["Ti", "2c", "1/3", "2/3", 0.25], ["Pd", "6g", 0.5, 0, 0], ["Pd", "6h", 0.8336, 0.6672, 0.25]], "relaxed_in": "revPBE+D3", "starting_structure": "a calculated one from the Materials Project", "before_relaxation": {"space_group": "P6_3/mmc", "cell": {"a": 5.514, "c": 8.99}, "sites": [["Ti", "2a", 0, 0, 0], ["Ti", "2c", "1/3", "2/3", 0.25], ["Pd", "6g", 0.5, 0, 0], ["Pd", "6h", 0.8335, 0.667, 0.25]]}}, "values": {"volume_Å3_per_atom": 14.24, "density_g_per_cm3": 10.7, "formation_energy_eV_per_atom": -0.685, "band_gap_eV": 0.0, "magnetic_order": "none"}, "notes_on_the_results": {"notes": ["Relaxed TiPd₃: space group P6_3/mmc, 16 atoms in the primitive cell, 14.24 Å³ per atom, 10.70 g/cm³", "Neighbours: Ti1 has 12 Pd at 2.72 Å [cuboctahedron]. Ti2 has 12 Pd at 2.72 Å [anticuboctahedron]. Pd1 has 4 Ti at 2.72 Å and 8 Pd at 2.72 Å [cuboctahedron]. Pd2 has 8 Pd (6 at 2.72 and 2 at 2.73 Å) and 4 Ti at 2.72 Å [anticuboctahedron]. The shortest Ti–Ti distance is 3.85 Å.", "Formation energy: −0.685 eV per atom, from ω-Ti (space group P6/mmm; revPBE+D3 puts this form 19 meV per atom lower than hcp Ti) and fcc Pd (space group Fm-3m).", "Magnetism: no moments. No lower state came from starting with parallel spins.", "Band gap (revPBE+D3): none, so it is a metal. The density of states at the Fermi level, averaged over about 0.1 eV, is 0.32 per eV per atom."]}, "run_times": {"this_calculation": ["revPBE+D3 single point, 5 runs (16 atoms): from 7 s (196 k-points, light settings) to 16 s (486 k-points) on 4 vCPUs (AMD EPYC), summing to 61 s.", "revPBE+D3 relaxation (16 atoms, 245 k-points, 6 steps): 29 s on 16 vCPUs (Intel Xeon).", "revPBE+D3 single point with band energies (16 atoms, 245 k-points, bands at 95 k-points): 12 s on 16 vCPUs (Intel Xeon).", "s-dftd3, D3 dispersion energies at several volumes (16 atoms): 1 s on 4 vCPUs (AMD EPYC).", "Together these used 15 vCPU-minutes."]}}